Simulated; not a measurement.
{"formula": "CaAuBi", "space_group": "R3m", "property": "Bader charges", "method": {"name": "r²SCAN+rVV10, with Bader's analysis of the density", "program": "our DFT code", "known_error": "In our tests on over 100 crystals, our DFT code's and VASP's mean charges of an element differed by 0.01 e in the median, and by about 0.3 e at most, in perchlorates, where our DFT code's match a calculation with all the electrons."}, "notes": ["Sites are numbered by element in the order of the structure's list, and are given only where an element's atoms differ by 0.05 e or more.", "A Bader charge is not an oxidation state: in a salt it's usually smaller, and in an alloy it also counts how the atoms share the space.", "Our own script averages the atoms' charges, and gives any maximum of the density on a bond between two like atoms of a non-metal or metalloid to those atoms.", "Electrons between the atoms, as in an electride, count as an atom's unless the density has a maximum there.", "The values leave out spin–orbit coupling."], "structure": {"cell": {"a": 4.762, "c": 24.781}, "sites": [["Ca", "3a", 0, 0, 0], ["Ca", "3a", 0, 0, 0.1665], ["Au", "3a", 0, 0, 0.2879], ["Au", "3a", 0, 0, 0.7643], ["Bi", "3a", 0, 0, 0.411], ["Bi", "3a", 0, 0, 0.5813]], "relaxed_in": "r²SCAN+rVV10", "starting_structure": "a calculated one from the Alexandria database"}, "values": {"mean_charges_e": {"Ca": 1.43, "Au": -1.02, "Bi": -0.41}, "charges_of_unlike_sites_e": {"Au1": -1.08, "Au2": -0.96, "Bi1": -0.25, "Bi2": -0.57}, "mean_basin_volumes_Å3": {"Ca": 14.8, "Au": 30.8, "Bi": 35.5}}, "ground_state": {"method": "r²SCAN+rVV10", "program": "our DFT code", "energy_above_hull_meV_per_atom": 82, "magnetic_order": "none"}, "repeats": [{"of": "Bader's analysis", "report": ["The program critic2 divided VASP's r²SCAN+rVV10 density of our DFT code's structure among the atoms by Bader's method.", "Bader charges, in e, as each element's mean: Ca +1.42, Au −1.02 and Bi −0.40.", "Where an element's atoms differ, their charges by site are: Au1 −1.07, Au2 −0.96, Bi1 −0.24 and Bi2 −0.56."]}], "notes_on_the_results": {"notes": ["The remaining notes are on the crystal's structure and ground state.", "The crystal lies 82 meV per atom above another structure of this formula, a measured one (COD 1510599) in space group F-43m.", "Spin–orbit coupling takes the ground state's density of states at the Fermi level from 0.21 to 0.25 per eV per atom."]}, "run_times": {"this_property": ["Our DFT code, r²SCAN+rVV10 single point with Bader charges (6 atoms, 578 k-points): 46 s on 4 vCPUs (Intel Xeon)."]}}